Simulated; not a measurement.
{"formula": "CsGaBr4", "space_group": "Pnma", "property": "large polarons", "method": {"name": "r²SCAN+rVV10, by Fröhlich's model and Feynman's solution of it, from the band masses, the Born charges and the vibrations at Γ, with the response to a field in r²SCAN", "program": "dft", "known_error": "In our tests on six simple semiconductors and halides, the electrons' coupling lay within 20% of the value that follows from measurements in five (listed by Devreese, arXiv:cond-mat/0004497) and was half of it in CuCl (whose measured phonon we took from memory), and holes, edges of d or f bands and compounds of Pb, Bi or Po weren't tested."}, "notes": ["The remaining notes are on the crystal's structure and ground state.", "The gap of a halide in r²SCAN+rVV10 is typically 25 to 35% too narrow, by our tests."], "caution": "Some of these results are doubtful; see the notes after them.", "structure": {"cell": {"a": 12.1, "b": 7.414, "c": 9.825}, "sites": [["Cs", "4c", 0.1807, 0.25, 0.1742], ["Ga", "4c", 0.0731, 0.25, 0.6922], ["Br", "4c", 0.2302, 0.25, 0.5551], ["Br", "4c", 0.4088, 0.25, 0.9302], ["Br", "8d", 0.0824, -0.0018, 0.8352]], "relaxed_in": "r²SCAN+rVV10", "starting_structure": "a calculated one from the Materials Project"}, "values": {"electron_frohlich_coupling": null, "electron_polaron_binding_meV": null, "electron_polaron_mass_m_e": null, "hole_frohlich_coupling": null, "hole_polaron_binding_meV": null, "hole_polaron_mass_m_e": null, "mean_longitudinal_polar_phonon_meV": null}, "ground_state": {"method": "r²SCAN+rVV10", "program": "dft", "energy_above_hull_meV_per_atom": 10, "magnetic_order": "none"}, "notes_on_the_results": {"notes": ["A vibration at Γ is too near zero to tell whether the crystal would distort. It lies at 13i cm⁻¹, and its kinetic energy is 80% Br and 19% Cs. The model can't be solved with that vibration. ε∞, which doesn't depend on the vibrations, is 2.92.", "The remaining notes are on the crystal's structure and ground state.", "The crystal lies 10 meV per atom above another structure of this formula, one built by analogy with a form of CsFeI₄, in space group P2_1/c."]}, "run_times": {"this_property": ["r²SCAN+rVV10 finite-difference Γ-point phonons with their ground state (24 atoms, 12 k-points): 70 s on 16 vCPUs (AMD EPYC).", "r²SCAN DFPT permittivity and Born charges with their ground state (24 atoms, 12 k-points, further k-points of its own for the field's response): 63 s on 16 vCPUs (AMD EPYC).", "r²SCAN+rVV10 single point with band energies, 3 runs (24 atoms, 12 k-points): from 8 s (bands at 4 k-points) to 23 s (bands at 56 k-points) on 16 vCPUs (AMD EPYC), summing to 40 s.", "Together these used 46 vCPU-minutes."]}}